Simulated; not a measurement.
{"formula": "Y2MnO2Se2", "space_group": "P-4m2", "property": "magnetic ordering temperature, exchange couplings and magnons", "method": {"name": "r²SCAN fit to collinear orders' energies, with a classical Monte Carlo", "program": "The DFT code and UppASD 6.0.2", "known_error": "On insulators in our tests, it came within a quarter of the measured ordering temperature for 8 of 17, and was mostly too high."}, "notes": ["The couplings are from the energies of collinear orders, with the relaxed crystal held. 14 runs were made, in cells of up to 28 atoms. The k-meshes have 24 to 40 points.", "The Curie–Weiss temperature is much rougher than an ordering temperature, and can have the wrong sign where couplings compete.", "A coupling's neighbours are the number of such pairs that an atom of its first site has, on average.", "With the same couplings, quantum spins S would have mean-field and Curie–Weiss temperatures (S + 1)/S times as large as these classical ones.", "For Cr, Mn, Fe and Ni, r²SCAN's couplings are about 1.2 to 2.2 times too strong (judging by Alaei et al., arXiv:2504.15764). Classical spins order too low, which partly hides that in the temperature.", "The remaining notes are on the crystal's structure and ground state.", "r²SCAN can choose the wrong magnetic order, or give one to a crystal that really has none."], "caution": "Some of these results are doubtful; see the notes after them.", "structure": {"cell": {"a": 3.857, "c": 8.95}, "sites": [["Y", "2g", 0, 0.5, 0.3753], ["Mn", "1a", 0, 0, 0], ["O", "1c", 0.5, 0.5, 0.5], ["O", "1d", 0, 0, 0.5], ["Se", "2g", 0, 0.5, 0.8184]], "relaxed_in": "r²SCAN", "starting_structure": "a guess, made by putting other elements into another crystal's structure, and relaxing or resizing it with learned potentials"}, "values": {"neel_temperature_K": 189, "mean_field_temperature_K": 503, "curie_weiss_temperature_K": -559, "model_keeps_the_order": true, "magnon_bandwidth_meV": 53, "fastest_magnon_speed_km_per_s": 21, "mean_spins_with_what_they_induce_μB": {"Mn": 5.0}, "chief_couplings": [{"pair": "Mn–Mn", "distance_Å": 3.86, "neighbours": 4, "spins": "opposed", "J_meV": -34.3}, {"pair": "Mn–Mn", "distance_Å": 5.45, "neighbours": 4, "spins": "parallel", "J_meV": -0.5}, {"pair": "Mn–Mn", "distance_Å": 7.71, "neighbours": 4, "spins": "parallel", "J_meV": -1.3}]}, "ground_state": {"method": "r²SCAN", "program": "dft", "energy_above_hull_meV_per_atom": 17, "magnetic_order": "antiferromagnetic"}, "notes_on_the_results": {"notes": ["They are fitted to E = −Σ J e·e over pairs of unit vectors, so a positive J favours parallel spins. There are 4 couplings, out to 8.9 Å, which take in those of longer bonds. Of the couplings, 1 is too small to tell from none, and taken as none. The fit misses the energies by 0.24 meV per spin, where those energies span 140 meV per spin.", "All of one atom's couplings add up to: Mn +130 meV. In such a sum each counts as positive where it favours this order. In the model, parallel spins lie 137 meV per spin above this order, with the structure held.", "In the model this order is stable against every small turn, so no spiral, canting or other order lies lower.", "In one direction its order has next to no stiffness, since its layers or chains are hardly coupled or since couplings cancel, and a lone layer or chain of such spins never quite orders. So the Monte Carlo's figure is only an estimate: the temperature at which the order spreads across the finite sample that was simulated, or across one of its layers. Whether and where the real crystal orders would depend on its anisotropy and on quantum fluctuations, which are left out.", "The magnons are from linear spin-wave theory without anisotropy. The long waves' speed in the slowest direction couldn't be settled.", "The remaining notes are on the crystal's structure and ground state.", "Learned potentials relaxed some other structures of this formula and put them higher, and DFT didn't calculate them, so one may still be lower.", "Without a U, the gap in r²SCAN of a compound with moments on an open d shell can be several times too narrow."]}, "run_times": {"this_property": ["r²SCAN single point, 14 runs (spin-polarised): from 19 s (14 atoms, 36 k-points) to 73 s (28 atoms, 24 k-points) on 4 vCPUs (AMD EPYC), summing to 8.4 min.", "UppASD, classical Heisenberg Monte Carlo temperature scan with the model's ground state and spin waves (2 spins and 12 couplings per cell, supercells of some thousands of spins): 41 s on 16 vCPUs (AMD EPYC).", "Together these used 45 vCPU-minutes."]}}